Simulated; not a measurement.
{"formula": "Rb3K3PbBr8", "space_group": "R-3m", "property": "orbital make-up of the electronic states", "method": {"name": "r²SCAN+rVV10, with Löwdin's projections of the states", "program": "our DFT code", "known_error": "In our tests on 61 crystals, our DFT code and VASP agreed within 0.05 eV on a centre and 1 point on a share nine times in ten, but another choice of orbitals often changes a share by 10 to 60% of itself, and typically moves a centre by 0.1 eV, or by 0.3 for an early metal's d and 0.7 for a metal's p."}, "notes": ["Our DFT code projects the states on free atoms' orbitals, made orthogonal by Löwdin's method, and our own script averages over energy, so counts and shares are approximate.", "A shell's centre is the mean energy of the middle 80% of its filled states, over all its element's atoms, and its marks are the means around their 10% and 90% points. Its count includes its share of the bonds, so a formally empty shell has one too.", "Energies are from the valence-band top, and states are counted down to −17 eV. A shell may have gaps between its marks, so its centre is a mean and needn't be a level. Weight in a distant band can pull a mark far out, and the centre too.", "The shares of the highest filled and the lowest empty state are means over any states that are degenerate with them. Those within 0.3 eV can differ, since a flatter band nearby can outweigh that state.", "The rest of the states lies in shells that aren't named, such as most elements' outer s, or in no orbital, as between the atoms. Most metals' empty p shells aren't projected on, so their neighbours' counts and shares take in part of that weight.", "These states are calculated without spin–orbit coupling, which would split Br 4p, Pb 6p and Rb 4p.", "The remaining notes are on the crystal's structure and ground state.", "Without spin–orbit coupling, the gap in r²SCAN+rVV10 of a halide of Tl or Pb is typically about 10% too narrow.", "With spin–orbit coupling a gap in r²SCAN+rVV10 is usually too narrow, so it needn't be nearer the real one than the gap without."], "values": {"filled_shells": {"Rb 4p": {"electrons_per_atom": 6.0, "centre_eV": -9.41, "lower_mark_eV": -9.5, "upper_mark_eV": -9.4}, "K 3p": {"electrons_per_atom": 6.0, "centre_eV": -12.08, "lower_mark_eV": -12.2, "upper_mark_eV": -12.0}, "Pb 6s": {"electrons_per_atom": 2.0, "centre_eV": -6.11, "lower_mark_eV": -7.0, "upper_mark_eV": -0.2}, "Pb 6p": {"electrons_per_atom": 1.4, "centre_eV": null, "lower_mark_eV": null, "upper_mark_eV": -2.0}, "Br 4p": {"electrons_per_atom": 5.7, "centre_eV": -1.18, "lower_mark_eV": -2.0, "upper_mark_eV": -0.8}}, "shares_within_0.3_eV_of_the_valence_band_top_percent": {"Br 4p": 82, "Pb 6s": 17, "the rest": 2}, "shares_within_0.3_eV_of_the_conduction_band_bottom_percent": {"Pb 6p": 52, "Br 4p": 15, "the rest": 32}, "shares_of_the_highest_filled_state_percent": {"Br 4p": 82, "Pb 6s": 17, "the rest": 1}, "shares_of_the_lowest_empty_state_percent": {"Pb 6p": 51, "Br 4p": 15, "the rest": 34}}, "structure": {"cell": {"a": 9.331, "c": 23.539}, "sites": [["Rb", "9d", 0.5, 0, 0.5], ["K", "9e", 0.5, 0, 0], ["Pb", "3a", 0, 0, 0], ["Br", "6c", 0, 0, 0.2544], ["Br", "18h", 0.1552, 0.8448, 0.0734]], "relaxed_in": "r²SCAN+rVV10", "starting_structure": "a calculated one from the Alexandria database"}, "ground_state": {"method": "r²SCAN+rVV10", "program": "our DFT code", "energy_above_hull_meV_per_atom": 18, "magnetic_order": "none"}, "notes_on_the_results": {"notes": ["Part of Pb 6p lies far down, among the s bands, which pull its lower mark down to −13.0 eV, and can pull its centre too, which comes out at −3.09 eV, so neither is given as a value.", "The highest energy at which Rb 4p holds most of the states is −9.29 eV, and the next band begins 2.55 eV above that. The highest energy at which K 3p holds most of the states is −11.94 eV, and the next band begins 2.45 eV above that."]}, "run_times": {"this_property": ["Our DFT code, r²SCAN+rVV10 single point with density of states (15 atoms, 4×4×4 k-mesh, 8×8×8 k-mesh for the density of states): 56 s on 16 vCPUs (Intel Xeon)."]}}